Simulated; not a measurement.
{"formula": "MgNiSn2", "space_group": "Cmcm", "property": "Bader charges", "method": {"name": "r²SCAN, with Bader's analysis of the density", "program": "our DFT code", "known_error": "In our tests on over 100 crystals, our DFT code's and VASP's mean charges of an element differed by 0.01 e in the median, and by about 0.3 e at most, in perchlorates, where our DFT code's match a calculation with all the electrons."}, "notes": ["A Bader charge is not an oxidation state: in a salt it's usually smaller, and in an alloy it also counts how the atoms share the space.", "Our own script averages the atoms' charges, and gives any maximum of the density on a bond between two like atoms of a non-metal or metalloid to those atoms.", "Electrons between the atoms, as in an electride, count as an atom's unless the density has a maximum there.", "The values leave out spin–orbit coupling.", "The remaining notes are on the crystal's structure and ground state.", "r²SCAN puts grey tin, the reference for Sn, about 0.1 eV per atom too far below white tin, the metal (against the real difference in Mehl et al., arXiv:2010.07168). So a metal's formation energy can be about 0.1 eV too high for each Sn atom, as our fit to measured intermetallics also finds, with a wide scatter. That changes its energy above the hull only where elemental Sn is a competing phase."], "caution": "The crystal's structure or ground state is in some doubt; see the notes after the results.", "structure": {"cell": {"a": 4.023, "b": 10.053, "c": 7.803}, "sites": [["Mg", "4c", 0, 0.063, 0.25], ["Ni", "4c", 0, 0.7837, 0.25], ["Sn", "8f", 0, 0.3563, 0.0468]], "relaxed_in": "r²SCAN", "starting_structure": "a guess, made by putting other elements into a known structure and scaling its cell"}, "values": {"mean_charges_e": {"Mg": 1.54, "Ni": -0.93, "Sn": -0.31}, "mean_basin_volumes_Å3": {"Mg": 7.4, "Ni": 19.0, "Sn": 26.2}}, "ground_state": {"method": "r²SCAN", "program": "our DFT code", "energy_above_hull_meV_per_atom": 90, "magnetic_order": "none"}, "notes_on_the_results": {"notes": ["The remaining notes are on the crystal's structure and ground state.", "Learned potentials relaxed some other structures of this formula and put them higher, and DFT didn't calculate them, so one may still be lower."]}, "run_times": {"this_property": ["Our DFT code, r²SCAN single point with Bader charges (8 atoms, 600 k-points): 42 s on 4 vCPUs (AMD EPYC)."]}}